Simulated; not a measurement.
{"formula": "Bi2S6O21", "space_group": "P-1", "property": "point defect", "of": {"defect": "interstitial O"}, "method": {"name": "r²SCAN supercell at one k-point, searched from several starting structures in PBEsol, corrected for its size, and set against HSE06's band edges", "program": "VASP 6.6.1, with our DFT code for the band edges and the permittivity, and pydefect 0.10.1 for the correction", "known_error": "This sort of defect wasn't checked systematically, but donors' levels deeper than 0.1 eV were 0.4 eV from measured ones on average, and anion vacancies' 0.6 eV; formation energies were 0.5 eV off for Schottky and Frenkel pairs, nearly all in halides, and a like calculation of neutral oxygen vacancies was 0.8 eV off."}, "notes": ["Charges from +2 to −2 were calculated, in a supercell of 116 atoms whose images lie 11.8 Å apart. There, at one mean-value k-point, away from Γ, VASP relaxed 105 defect structures with PBEsol, and then, with r²SCAN, the best at each charge that the defect held. A relaxation stops, often at its first step in the second functional, once it is predicted to gain under 4 meV more in the first or 8 meV in the second, and that gain is counted. One that runs out of steps may have up to 50 meV left. The size correction (after Kumagai and Oba) uses a static permittivity of 9.9 to 17.2 by axis.", "The band edges are HSE06's, by our DFT code, 6.0 eV apart. Aligned by the mean electrostatic potential, HSE06's valence-band top lies 0.78 eV below r²SCAN's, and its conduction-band bottom 0.32 eV above r²SCAN's, whose gap is 4.86 eV with the supercell's settings. These values leave out spin–orbit coupling, which narrows the ground state's gap by 1.14 eV. Unless it is said below, a deep level stays put while those edges move, so its depth changes by that edge's shift.", "Each charge's spin was chosen at a k-point that splits degenerate levels, and in PBEsol unless another came close there, so a higher one may be the true one. Only its likeliest places were calculated, so a lower one may have been missed. Only the nearest neighbours are listed, so longer bonds may be left out.", "The remaining notes are on the crystal's structure and ground state.", "With spin–orbit coupling a gap in r²SCAN is usually too narrow, so it needn't be nearer the real one than the gap without."], "caution": "Some of these results are doubtful; see the notes after them.", "structure": {"cell": {"a": 6.623, "b": 10.239, "c": 11.66, "alpha": 90.78, "beta": 96.42, "gamma": 94.46}, "sites": [["Bi", "2i", 0.0821, 0.0927, 0.2639], ["Bi", "2i", 0.3326, 0.4138, 0.7196], ["S", "2i", 0.0812, 0.8112, 0.4512], ["S", "2i", 0.1413, 0.445, 0.2375], ["S", "2i", 0.172, 0.1672, 0.9297], ["S", "2i", 0.2023, 0.6686, 0.9063], ["S", "2i", 0.4268, 0.0694, 0.7733], ["S", "2i", 0.4586, 0.7022, 0.5398], ["O", "2i", 0.0028, 0.9106, 0.1304], ["O", "2i", 0.0054, 0.5087, 0.6904], ["O", "2i", 0.0236, 0.422, 0.1108], ["O", "2i", 0.0314, 0.8035, 0.569], ["O", "2i", 0.0747, 0.2476, 0.6344], ["O", "2i", 0.16, 0.9409, 0.42], ["O", "2i", 0.1761, 0.7761, 0.8259], ["O", "2i", 0.1834, 0.1666, 0.0529], ["O", "2i", 0.206, 0.2969, 0.8826], ["O", "2i", 0.2148, 0.3203, 0.2734], ["O", "2i", 0.2256, 0.703, 0.0254], ["O", "2i", 0.2433, 0.0081, 0.707], ["O", "2i", 0.2609, 0.7162, 0.442], ["O", "2i", 0.306, 0.5423, 0.2217], ["O", "2i", 0.3455, 0.5789, 0.8708], ["O", "2i", 0.3702, 0.0881, 0.9049], ["O", "2i", 0.3736, 0.6258, 0.6294], ["O", "2i", 0.4087, 0.0141, 0.2096], ["O", "2i", 0.4178, 0.3733, 0.5282], ["O", "2i", 0.4577, 0.1683, 0.426], ["O", "2i", 0.4846, 0.1992, 0.7338]], "relaxed_in": "r²SCAN", "starting_structure": "a calculated one from the Materials Project"}, "values": {"stable_charges": null, "transition_levels": null, "formation_energy_with_fermi_level_at_valence_band_top_eV": null, "formation_energy_with_fermi_level_in_mid_gap_eV": null}, "ground_state": {"method": "r²SCAN", "program": "our DFT code", "energy_above_hull_meV_per_atom": 0, "magnetic_order": "none"}, "notes_on_the_results": {"notes": ["The defect's levels aren't settled, since at a charge of +2 and −2 a run didn't finish or didn't settle.", "The study goes on without counting those runs of the defect, so none of the numbers below is settled. As the Fermi level rises through the gap, the defect's charge goes from +2 to +1, then 0, then −2. (+2/+1) lies 0.90 eV above the valence-band top and 5.05 eV below the conduction-band bottom. (+1/0) lies 1.02 eV above the valence-band top and 4.94 eV below the conduction-band bottom. (0/−2) lies 2.07 eV above the valence-band top and 3.88 eV below the conduction-band bottom. It takes more than one electron at once (negative U), and there the charge −1 lies 0.14 eV higher.", "At a charge of −2, it has 1 S at 1.48 Å, and 2 O atoms have moved 1.1 to 1.2 Å away from it. At a charge of 0, it has 1 S at 1.41 Å, and one O atom has moved 1.0 Å away from it. At a charge of +1, with one unpaired electron and 73% of the atoms' spin on one O, it has 1 O at 1.33 Å, and one S atom has moved 1.0 Å away from it. At a charge of +2, it has 1 O at 1.31 Å, and one S atom has moved 0.9 Å away from it.", "Formation energy, not settled: 0.78 eV with the Fermi level in mid-gap (0.67 eV at the valence-band top and −5.17 eV at the conduction-band bottom), under the conditions of growth that favour the defect most, with a chemical potential, counted from the element at 0 K, of −1.10 eV for O, in equilibrium with O₂ gas at 1000 K and 1 bar. Under the conditions that favour it least, it costs 0.51 eV more. Where the energy is below zero, the defect would form until it had moved the Fermi level.", "At a charge of 0 the defect can capture an electron from the conduction-band bottom, which frees 3.74 eV. Its luminescence isn't settled, since its levels aren't, so these numbers are only for information. The atoms then move, by 7.0 amu^½ Å in mass-weighted distance, and give 3.79 eV to phonons, which is more than that, so it gives off no light. Of that relaxation, 0.31 eV is the correction for the cell's size, mostly for the ions' polarisation beyond it. The motion and its forces are only those within the cell. By the forces that set off that motion, the phonons' mean energy is 26 meV, and so the Huang–Rhys factor is 147. The two states' parabolas cross 0.00 eV up, which is the classical barrier to capture without light. Any error in HSE06's gap passes into these energies. This capture is at the level (0/−1), 2.21 eV above the valence-band top and 3.74 eV below the conduction-band bottom. That isn't among the levels above, since the state at a charge of −1 misses being stable by 0.14 eV where it comes nearest. In that state, with one unpaired electron and 76% of the atoms' spin on two O, it has 1 S at 1.46 Å, and one S atom has moved 0.8 Å towards it.", "At a charge of +2 and −2 at least one starting structure didn't settle, or rearranged the whole cell, and is left out.", "The remaining notes are on the crystal's structure and ground state.", "The ground state's band edges weren't searched for again with spin–orbit coupling, so its gap with that may be too wide.", "Without spin–orbit coupling, a wide gap in r²SCAN of an oxide of Bi is typically within about 10% of the measured edge of absorption."]}, "run_times": {"this_property": ["Our DFT code, r²SCAN single point, 2 runs (58 atoms): 15 s (16 k-points) and 37 s (60 k-points) on 16 vCPUs (AMD EPYC).", "Our DFT code, HSE06 single point with band energies (58 atoms, 8 k-points, bands at 4 k-points): 5.1 min on 32 vCPUs (AMD EPYC).", "Our DFT code, r²SCAN single point with band energies (58 atoms, 30 k-points, bands at 4 k-points): 27 s on 16 vCPUs (AMD EPYC).", "Our DFT code, r²SCAN DFPT Γ-point phonons, permittivity and Born charges with their ground state (58 atoms, 16 k-points, further k-points of its own for the field's response): 5.3 min on 16 vCPUs (AMD EPYC).", "pydefect, finite-size charge corrections, 57 runs: 2 to 4 s each on 4 vCPUs (AMD EPYC), summing to 2.8 min.", "Its runs, timed or not, include those on the perfect crystal, and any on an element, but not those behind its hull of competing phases."]}}